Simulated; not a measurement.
{"formula": "ZnInAlTe3Se", "space_group": "P1", "property": "surface energy and band edges", "of": {"face": "(0 1 0)", "terminations": ["Se, with In at 0.70 Å beneath it as cut", "Zn, with Te at 0.86 Å beneath it as cut"]}, "method": {"name": "r²SCAN+rVV10 on a slab", "program": "dft"}, "notes": ["The cut breaks 2.5 In–Te (2.78 Å), 2.5 Zn–Se (2.49 Å) and 2.5 Zn–Te (2.65 Å) bonds per nm², for the two new faces together.", "The slab's two sides differ, so its energy and stress are their means, and any pair of numbers is in the order of the terminations.", "The slab is bare and stoichiometric. A learned potential (PET-OMat) chose its cut.", "The values leave out spin–orbit coupling.", "The remaining notes are on the crystal's structure and ground state.", "The gap in r²SCAN+rVV10 is typically 20 to 30% too narrow, by our tests.", "With spin–orbit coupling a gap in r²SCAN+rVV10 is usually too narrow, so it needn't be nearer the real one than the gap without."], "caution": "Some of these results are doubtful; see the notes after them.", "structure": {"cell": {"a": 5.923, "b": 5.919, "c": 7.312, "alpha": 66.11, "beta": 66.42, "gamma": 89.5}, "sites": [["Zn", "1a", 0, 0, 0], ["In", "1a", 0.7546, 0.2362, 0.4863], ["Al", "1a", 0.5191, 0.4771, 0.0029], ["Te", "1a", 0.1608, 0.6351, 0.2533], ["Te", "1a", 0.3626, 0.401, 0.7401], ["Te", "1a", 0.9152, 0.8378, 0.7411], ["Se", "1a", 0.6182, 0.1055, 0.2369]], "relaxed_in": "r²SCAN+rVV10", "starting_structure": "a calculated one from the Open Quantum Materials Database", "slab": {"atoms": 28, "thickness_A": 21.3, "surface_cell": {"a": 5.92, "b": 7.31, "gamma": 113.6}}}, "values": {"mean_surface_energy_J_per_m2": null, "ionisation_energy_eV": null, "electron_affinity_eV": null}, "ground_state": {"method": "r²SCAN+rVV10", "program": "dft", "energy_above_hull_meV_per_atom": 32, "magnetic_order": "none"}, "notes_on_the_results": {"notes": ["As cut, the slab has an electric field inside, from a polar cut or from charge that passes between its sides, and it wasn't relaxed. Another termination of this face needn't have one. Such a field tilts a slab's levels, and makes its energy depend on its thickness. So its figures are unreliable, and none is given as a value."], "on_the_method": {"known_error": "None applies, since it gives no value."}}, "run_times": {"this_property": ["The learned potential PET-OMat, first guess at the structure, which DFT may not use (7 atoms): 11 s on 4 vCPUs (AMD EPYC).", "The learned potential PET-OMat, screening and relaxations of candidate slabs, 5 runs (at most 128 atoms): from 48 s (1 face) to 2.8 min (13 faces) on 16 vCPUs, summing to 6.4 min.", "r²SCAN+rVV10 single point, 30 runs: from 8 s (14 atoms, 90 k-points) to 9.7 min (56 atoms, 50 k-points, cell with vacuum) on 16 vCPUs, summing to 58 min.", "r²SCAN+rVV10 single point, 6 runs: from 27 s to 66 s (both of those: 7 atoms, 60 k-points) on 4 vCPUs (Intel Xeon), summing to 4.3 min.", "r²SCAN+rVV10 relaxation in a fixed cell, 2 runs (cell with vacuum): 78 s (42 atoms, 6 k-points, 5 steps) and 2.8 min (56 atoms, 8 k-points, 6 steps) on 16 vCPUs (Intel Xeon).", "r²SCAN+rVV10 single point with band energies (56 atoms, 15 k-points, bands at 22 k-points, cell with vacuum): 1.7 min on 16 vCPUs (AMD EPYC).", "r²SCAN+rVV10 single point with band energies, 2 runs (7 atoms, bands at 1 k-point): 22 s (36 k-points) and 26 s (48 k-points) on 4 vCPUs (Intel Xeon).", "HSE06 single point with band energies (7 atoms, 48 k-points, bands at 3 k-points): 27 s on 16 vCPUs (AMD EPYC).", "HSE06 single point (42 atoms, 6 k-points, cell with vacuum): 2.9 min on 16 vCPUs (Intel Xeon).", "Together these used 20 vCPU-hours.", "These runs were for 10 cuts of its faces together."]}}